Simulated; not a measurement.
{"formula": "Li2(O2)Br2", "space_group": "C2/m", "property": "Bader charges", "method": {"name": "r²SCAN+rVV10, with Bader's analysis of the density", "program": "our DFT code", "known_error": "In our tests on over 100 crystals, our DFT code's and VASP's mean charges of an element differed by 0.01 e in the median, and by about 0.3 e at most, in perchlorates, where our DFT code's match a calculation with all the electrons."}, "notes": ["A Bader charge is not an oxidation state: in a salt it's usually smaller, and in an alloy it also counts how the atoms share the space.", "Our own script averages the atoms' charges, and gives any maximum of the density on a bond between two like atoms of a non-metal or metalloid to those atoms.", "The remaining notes are on the crystal's structure and ground state.", "Where the moments lie on non-metals, the gap in r²SCAN+rVV10 can be far narrower than a hybrid functional's.", "r²SCAN+rVV10 can choose the wrong magnetic order, or give one to a crystal that really has none."], "caution": "The crystal's structure or ground state is in some doubt; see the notes after the results.", "structure": {"cell": {"a": 5.321, "b": 5.287, "c": 8.536, "beta": 102.36}, "sites": [["Li", "4i", 0.2028, 0, 0.3606], ["Br", "4i", 0.3099, 0, 0.6743], ["O", "4i", 0.1053, 0, 0.0437]], "relaxed_in": "r²SCAN+rVV10", "starting_structure": "a calculated one from the Alexandria database"}, "values": {"mean_charges_e": {"Li": 0.91, "Br": -0.88, "O": -0.03}, "mean_basin_volumes_Å3": {"Li": 3.8, "Br": 38.1, "O": 16.2}}, "ground_state": {"method": "r²SCAN+rVV10", "program": "our DFT code", "energy_above_hull_meV_per_atom": 32, "magnetic_order": "antiferromagnetic"}, "notes_on_the_results": {"notes": ["The remaining notes are on the crystal's structure and ground state.", "The crystal's relaxation began in space group P2_1/c with 12 atoms in the primitive cell, and ended within 0.03 Å of the higher symmetry of space group C2/m.", "The crystal's strongest bonds, judged by their lengths, formed layers before its relaxation, and now form a three-dimensional network."]}, "run_times": {"this_property": ["Our DFT code, r²SCAN+rVV10 single point with Bader charges (12 atoms, 168 k-points, spin-polarised): 36 s on 16 vCPUs (Intel Xeon)."]}}